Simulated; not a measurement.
{"formula": "Na2CeNpTe4", "space_group": "P2/m", "property": "effective masses", "method": {"name": "r²SCAN+rVV10 without spin–orbit coupling or phonons, as the bare bands' conductivity masses, averaged over each edge's carriers at 300 K", "program": "The DFT code and BoltzTraP2 26.3.1"}, "notes": ["A carrier's mass is the harmonic mean over directions.", "The distance to the next band is the least at one k-point, among the states within 0.1 eV of the edge.", "A density-of-states mass is that of one band with both spins which would hold as many carriers.", "The moments are held in their order, which a real crystal may have lost at 300 K. Another order, even of nearly the same energy, can halve or double a heavy mass.", "Values are capped at 50 mₑ. A heavier mass is only rough, and the interpolation's noise can make it far too light.", "In reality an actinide's 5f bands are much changed by spin–orbit coupling and by correlation, which are left out, so the figures for any edge that is made of them are only a rough guide.", "Coordinates of k are in the reciprocal axes of the conventional cell.", "The remaining notes are on the crystal's structure and ground state.", "r²SCAN leaves the 4f electron of trivalent Ce at the Fermi level, which can make an insulator a metal. A partly filled 4f shell has several states in r²SCAN, and a calculation can end in one that is up to 0.1 eV per atom above the lowest.", "A partly filled 5f shell has several states in r²SCAN, and a calculation can end in one that is up to 0.1 eV per atom above the lowest, with another gap and another ranking of the magnetic orders.", "The ground state's moments on neptunium are the spins alone, without the orbital moments that spin–orbit coupling brings. The real moments on neptunium, and their order, may be quite different, or they may vanish.", "With spin–orbit coupling a gap in r²SCAN+rVV10 is usually too narrow, so it needn't be nearer the real one than the gap without.", "r²SCAN+rVV10 can choose the wrong magnetic order, or give one to a crystal that really has none."], "caution": "Some of these results are doubtful; see the notes after them.", "structure": {"cell": {"a": 7.884, "b": 4.539, "c": 7.85, "beta": 109.44}, "sites": [["Na", "1a", 0, 0, 0], ["Na", "1e", 0.5, 0.5, 0], ["Ce", "1f", 0, 0.5, 0.5], ["Np", "1g", 0.5, 0, 0.5], ["Te", "2m", 0.2503, 0, 0.7431], ["Te", "2n", 0.2546, 0.5, 0.2578]], "relaxed_in": "r²SCAN+rVV10", "starting_structure": "a calculated one from the Alexandria database"}, "values": {"electron_mass_mₑ": 1.2, "electron_masses_by_direction_mₑ": {"at 13° from the normal to the bc plane": 0.97, "at 13° from c": 1.3, "along b": 1.4}, "electron_density_of_states_mass_mₑ": 0.96, "effective_density_of_conduction_states_at_300_K_per_cm3": 2.4e+19, "conduction_bottom_at": "zone-boundary point k = (0.5, 0.5, −0.5)", "distance_to_the_next_conduction_band_of_its_spin_eV": 0.0, "distance_to_the_conduction_bottom_of_the_other_spin_eV": 0.35, "hole_mass_mₑ": "over 50", "hole_masses_by_direction_mₑ": {"along b": "over 50", "at 7° from a": "over 50", "at 7° from the normal to the ab plane": "over 50"}, "hole_density_of_states_mass_mₑ": 19, "effective_density_of_valence_states_at_300_K_per_cm3": 2e+21, "valence_top_at": "zone-boundary point k = (0, 0.5, 0)", "distance_to_the_next_valence_band_of_its_spin_eV": 0.08, "distance_to_the_valence_top_of_the_other_spin_eV": 0.91}, "ground_state": {"method": "r²SCAN+rVV10", "program": "dft", "energy_above_hull_meV_per_atom": 0, "magnetic_order": "ferromagnetic", "kind_of_order_is_decided_in_this_method": false}, "notes_on_the_results": {"notes": ["The valence band comes within 0.02 eV of its top at the zone-boundary point k = (0.5, 0.5, −0.5) too.", "Holes, whose edge lies at the zone-boundary point k = (0, 0.5, 0): 69 mₑ along b, 130 at 7° from a and 930 at 7° from the normal to the ab plane, with a harmonic mean of 130. Their band comes within 0.02 eV of that edge at the zone-boundary point k = (0.5, 0.5, −0.5), where the gap counts as direct. Their density-of-states mass, that of one band with both spins which would hold as many carriers as all their valleys do, is 18.6 mₑ. At the edge's own wavevector, the next band of its spin lies 0.62 eV lower. Among the states within 0.1 eV of the edge, that vertical distance falls to about 0.08 eV. The other spin's edge lies about 0.91 eV lower.", "HSE06 puts the valence top at Γ, so the holes' masses may differ from these.", "The gap of these bands, 0.81 eV, is well under HSE06's, 1.46, so their edges may be other states than the real ones, or have other shapes.", "The conduction band may be cerium's 4f, which r²SCAN misplaces.", "The remaining notes are on the crystal's structure and ground state.", "The magnetic order is undecided, since the states that were compared may fill their orbitals differently.", "Beside the open 4f shell of trivalent Ce, the gap in r²SCAN+rVV10 usually opens at the 4f levels, and one of this size was typically a third of HSE06's in our tests."], "on_the_method": {"known_error": "We have no test on magnets or on bands as narrow as its holes', whose masses depend strongly on the functional, and whose real carriers often hop as small polarons."}}, "run_times": {"this_property": ["r²SCAN+rVV10 single point with band energies, 7 runs (8 atoms, 128 k-points, spin-polarised): from 2.4 min (bands at 72 k-points) to 4.0 min (bands at 320 k-points) on 16 vCPUs, summing to 20 min.", "BoltzTraP2, band interpolation and Boltzmann transport (8 atoms, 11 bands, 621 irreducible k-points): 36 s on 4 vCPUs (AMD EPYC).", "Together these used 5.4 vCPU-hours."]}}